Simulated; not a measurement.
{"series": "cyclo[C(CH(CH3)2)CH2CH2CH(CH3)CHCH]*, on the clean faces of conductors", "what_changes": "the face", "about": "These values are gathered from the members' own records, and the series may have further members that aren't given here. A pair of members is compared in the methods that have both. The methods disagree on it if two put it in opposite orders, each by more than any stated margin, and it's otherwise too close to tell if one is within that margin. Signs are counted likewise. A percentage is null where the mean size is within the margin. Agreement between methods doesn't show that they're right.", "quantities": [{"quantity": "the energy of 10 CH4(g) → cyclo[C(CH(CH3)2)CH2CH2CH(CH3)CHCH]* + 11.5 H2(g), in eV", "methods_and_checks": ["Plane-wave PAW DFT. rev-vdW-DF2 made the structures and vibrations, from starts that learned potentials proposed, and r²SCAN+rVV10, optB88-vdW and RPBE are single points on those structures. optB88-vdW is close kin to rev-vdW-DF2, so their agreement shows little, and RPBE has no dispersion, so it binds large fragments too weakly. A star marks what is adsorbed. Each fragment is alone in its cell on a clean face, where a film that grows is crowded and rough. Energies are electronic, with no zero-point energy unless they say so. Against 9 binding energies of H, O and small molecules on Ru, Rh and Ir, derived from measurements, the mean absolute error was 0.33 eV (29% of the mean size) in rev-vdW-DF2, 0.49 (43%) in r²SCAN+rVV10, 0.33 (29%) in optB88-vdW and 0.29 (25%) in RPBE. In rev-vdW-DF2, all of them were too strong. RPBE's error is mostly that of NH₃ and two alkanes, which it binds too weakly or not at all. In rev-vdW-DF2, 7 differences between them of over 0.2 eV (0.61 on average) were 25% off, and 100% had the right sign. So rev-vdW-DF2 missed our pass mark (0.2 eV and 25%, with differences under 50% off and 85% right in sign). Trends between faces are barely tested. No measured case had a halogen, a precursor or a large ligand, or was on Mo or a compound."], "members": [{"member": "Ru(0001)", "rev-vdW-DF2": 5.71, "r²SCAN+rVV10": 6.33, "optB88-vdW": 5.78, "RPBE": 9.77}, {"member": "Ru(10-11)", "rev-vdW-DF2": 5.62, "r²SCAN+rVV10": 6.24, "optB88-vdW": 5.74, "RPBE": 9.48}, {"member": "Ru(10-15)", "rev-vdW-DF2": 5.24, "r²SCAN+rVV10": 5.86, "optB88-vdW": 5.22, "RPBE": 8.84}], "agreement": {"margin": 0.05, "all methods but RPBE": {"on_each_member's_sign": {"agree": 3, "disagree": 0}, "on_each_pair's_order": {"agree": 2, "disagree": 0, "too_close_to_tell": 1}}, "all methods": {"on_each_member's_sign": {"agree": 3, "disagree": 0}, "on_each_pair's_order": {"agree": 2, "disagree": 0, "too_close_to_tell": 1}}, "r²SCAN+rVV10 against rev-vdW-DF2": {"on_each_member's_sign": {"agree": 3, "disagree": 0}, "on_each_pair's_order": {"agree": 3, "disagree": 0}, "mean_difference": 0.62, "mean_absolute_difference_as_percent_of_the_mean_size": 11.2, "mean_absolute_difference_in_changes_between_members_as_percent_of_their_mean_size": 0.0}, "optB88-vdW against rev-vdW-DF2": {"on_each_member's_sign": {"agree": 3, "disagree": 0}, "on_each_pair's_order": {"agree": 2, "disagree": 0, "too_close_to_tell": 1}, "mean_difference": 0.0567, "mean_absolute_difference_as_percent_of_the_mean_size": 1.3, "mean_absolute_difference_in_changes_between_members_as_percent_of_their_mean_size": 29.8}, "RPBE against rev-vdW-DF2": {"on_each_member's_sign": {"agree": 3, "disagree": 0}, "on_each_pair's_order": {"agree": 3, "disagree": 0}, "mean_difference": 3.84, "mean_absolute_difference_as_percent_of_the_mean_size": 69.5, "mean_absolute_difference_in_changes_between_members_as_percent_of_their_mean_size": 97.9}}}]}